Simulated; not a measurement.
{"material": "amorphous Zr₅₃Sr₄₇ oxynitride with 17% N", "family": "amorphous high-κ oxides", "design": {"base": "Zr", "second": "Sr", "second_percent": 47, "third": null, "third_percent": 0, "fourth": null, "fourth_percent": 0, "nitrogen": 17}, "nominal_atomic_percent": {"N": 9.95, "O": 48.56, "Sr": 19.5, "Zr": 21.99}, "method": "The learned potential PET-MAD-S 1.6 cooled 6 melts of about 100 atoms (starting temperature 4100 to 4500 K) at 90 to 99 K/ps, with its pressure corrected to DFT's, to 45% of their starting temperature, and then to 300 K in a few ps. r²SCAN+rVV10 then relaxed each glass's atoms and volume at 0 K. Springs kept the hot anions from pairing. So fast a quench leaves more disorder than a real glass has, and the composition may really crystallise or unmix. VASP then calculated the cells in r²SCAN+rVV10 at one k-point, without spin. A learned potential proposes how the ions follow a strain or a field, and directions in which it slides are pinned. That can leave one cell's modulus a fifth too high. The moduli are Voigt's averages, an upper bound. Neighbours are counted within 1.32 times the cation's usual distance to its three nearest anions, and their means are over the cations. The mean bond length averages each kind of bond's median. The formation energy is from the elements' crystals and molecules, with no correction. The electrons' responses are plain r²SCAN's. The spectrum is of independent electrons on a finer mesh, with the empty bands raised by HSE06's shift. Tauc's line is fitted where α is 30,000 to 200,000 per cm, and no gap is given where it ends well below the cells' lowest transitions. The index is at 633 nm, from ε∞ in a finite field, with that spectrum's dispersion.", "check_against_measurements": {"summary": "Against measurements on dense films and bulk glasses of oxides and oxynitrides, this method's mean error, and its root-mean-square error in a change, were: density 1% low and 5% (45 cases); Young's modulus 18% low and 21% (29 cases); index 1% high and 3% (34 cases); dielectric constant κ 3% low and 37% (76 cases); Tauc gap 13% low and 23% (31 cases, and 1 with no value). Over amorphous materials of all sorts, they were 1% high and 2% for 50 bond lengths, and 1% high and 13% for 53 coordination numbers. No formation energy or thermal conductivity was compared.", "properties": {"density": {"bar": "met", "least_change_taken_as_resolved": "12%"}, "Young's modulus": {"bar": "missed, with an error in a change of 21% (23% among films), against a bar of 11% and 64% for predicting no change", "least_change_taken_as_resolved": "26%"}, "refractive index": {"bar": "missed, with an error in a change of 4.1% among films, against a bar of 3.5% and 19% for predicting no change", "least_change_taken_as_resolved": "7%"}, "dielectric constant κ": {"bar": "missed, with an error in a change of 37% (45% among films), against a bar of 15% and 90% for predicting no change", "least_change_taken_as_resolved": "57%"}, "Tauc gap": {"bar": "missed, with an error in a change of 23%, against a bar of 9% and 39% for predicting no change", "least_change_taken_as_resolved": "26%"}, "mean bond length": {"bar": "missed, with an error in a change of 2.7% among films, against a bar of 2% and 22% for predicting no change", "least_change_taken_as_resolved": "4%"}, "mean coordination number": {"bar": "missed, with an error in a change of 13% (15% among films), against a bar of 10% and 69% for predicting no change", "least_change_taken_as_resolved": "17%"}}}, "known_limit": "In the comparison with measurements, five of nine films with much La or Zr had a calculated κ of 1.6 to 1.8 times the measured one, though two of LaLuO₃ had a third too little. So a rise in κ that comes from adding either may not be real.", "density_g_per_cm3": {"mean": 4.792, "standard_error": 0.038, "cells": 6}, "youngs_modulus_gpa": {"mean": 78.929, "standard_error": 3.596, "cells": 6}, "refractive_index": {"mean": 2.057, "standard_error": 0.013, "cells": 4}, "static_dielectric_constant": {"mean": 16.8, "standard_error": 0.311, "cells": 4}, "tauc_gap_ev": {"mean": 3.799, "standard_error": 0.057, "cells": 4}, "mean_coordination": {"mean": 5.779, "standard_error": 0.038, "cells": 6}, "mean_bond_length_angstrom": {"mean": 2.335, "standard_error": 0.005, "cells": 6}, "formation_energy_ev_per_atom": {"mean": -3.08, "standard_error": 0.004, "cells": 6}, "neighbours": {"N": {"Sr": {"number": 1.45, "median_distance_angstrom": 2.72}, "Zr": {"number": 2.833, "median_distance_angstrom": 2.116}}, "O": {"Sr": {"number": 2.192, "median_distance_angstrom": 2.54}, "Zr": {"number": 1.869, "median_distance_angstrom": 2.102}}, "Sr": {"N": {"number": 0.744, "median_distance_angstrom": 2.72}, "O": {"number": 5.453, "median_distance_angstrom": 2.54}}, "Zr": {"N": {"number": 1.288, "median_distance_angstrom": 2.116}, "O": {"number": 4.121, "median_distance_angstrom": 2.102}}}, "spectrum": {"note": "Near and below the gap it includes the defect states that so fast a quench leaves.", "photon_energy_ev": [2.8, 3.3, 3.8, 4.3, 4.8, 5.3, 5.8, 6.3, 6.8], "epsilon_2": [0.0, 0.0, 0.051, 0.345, 1.217, 2.13, 2.876, 3.636, 4.156]}, "notes_on_the_results": {"remarks": ["HSE06's highest filled and lowest empty levels at Γ, which may be a defect's, lie 3.91, 3.39, 3.45, 3.48 eV apart in the cells. It puts the six levels on each side of the gap 0.87 eV further apart, on average, than r²SCAN does.", "Tauc's line is fitted to the cells' mean r²SCAN spectrum of independent electrons, raised by that much, where α is 30,000 to 200,000 cm⁻¹. α first reaches 10,000 cm⁻¹ at 4.00 eV and 100,000 cm⁻¹ at 4.75 eV.", "The cells' own indices are 2.066, 2.061, 2.021, 2.081, and those cells' mean density is 4.760 g/cm³."]}, "run_times": ["melt and quench on the learned potential PET-MAD-S 1.6 (with VASP's single points, to correct its pressure), 6 runs (99 to 101 atoms): 7,307 to 9,770 s each on 4 vCPUs (AMD EPYC).", "r²SCAN+rVV10 relaxation in VASP, 6 runs (99 to 101 atoms): 874 to 2,184 s each on 16 vCPUs (AMD EPYC, Intel Xeon).", "r²SCAN response to a field in VASP, 4 runs (99 to 101 atoms): 1,219 to 2,799 s each on 16 vCPUs (AMD EPYC, Intel Xeon).", "r²SCAN+rVV10 force constants in VASP, 4 runs (99 to 101 atoms): 681 to 936 s each on 16 vCPUs (AMD EPYC, Intel Xeon).", "r²SCAN+rVV10 elastic constants in VASP, 6 runs (99 to 101 atoms): 922 to 2,105 s each on 16 vCPUs (AMD EPYC, Intel Xeon).", "HSE06 levels in VASP, 4 runs (99 to 101 atoms): 349 to 664 s each on 16 vCPUs (AMD EPYC, Intel Xeon).", "r²SCAN optical spectrum in VASP, 4 runs (99 to 101 atoms): 1,043 to 1,577 s each on 16 vCPUs (AMD EPYC, Intel Xeon)."]}